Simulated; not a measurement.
{"formula": "Y2Cr2Ge2C", "space_group": "C2/m", "property": "magnetic ground state among collinear orders", "method": {"name": "r²SCAN", "program": "dft", "known_error": "On metals of V to Ni other than oxides and halides in our tests, it told rightly whether a magnet has a net moment or is an antiferromagnet in 82 of 96, made strong magnets' net moments 14% too large on average, and gave moments to 13 of 22 that have no magnetic order. Its competing phases and elements may have used any of our builds. Put on one zero, their energies agreed within 0.13 meV per atom in nine of ten, but about one magnetic run in fifty ended in another state."}, "notes": ["The moments are spins alone, and a site's is that within a sphere whose radius is about 0.4 of its atom's shortest bond.", "Plain r²SCAN's moments in the antiferromagnetic metals that we tested were about right where the measured ones are large, but 1 to 2 μB too high where those are about 2 μB or less. Plain r²SCAN also gives moments, small or large, to many metals that have no magnetic order."], "caution": "Some of these results are doubtful; see the notes after them.", "values": {"magnetic_order": "antiferromagnetic", "kind_of_order_is_decided_in_this_method": true, "net_moment_μB_per_formula_unit": 0.0, "site_moments_μB": {"Cr": [2.09, -2.09], "C": [0.25, -0.25]}, "list_of_orders": [{"order": "the ground state's order (spins opposed in all of the Cr–Cr pairs at 2.74 Å, none at 3.81 Å and all at 5.69 Å)", "energy_meV_per_magnetic_atom": -243}, {"order": "spins opposed in all of the Cr–Cr pairs at 2.74 Å, none at 3.81 Å and none at 5.69 Å", "energy_meV_per_magnetic_atom": -212}, {"order": "spins opposed in all of the Cr–Cr pairs at 2.74 Å, all at 3.81 Å and all at 5.69 Å", "energy_meV_per_magnetic_atom": -112}, {"order": "spins opposed in half of the Cr–Cr pairs at 2.74 Å, none at 3.81 Å and all at 5.69 Å", "energy_meV_per_magnetic_atom": -32}, {"order": "parallel spins", "energy_meV_per_magnetic_atom": 0}]}, "structure": {"cell": {"a": 10.798, "b": 3.941, "c": 7.026, "beta": 125.62}, "sites": [["Y", "4i", 0.4347, 0, 0.7101], ["Cr", "4i", 0.2009, 0, 0.0771], ["Ge", "4i", 0.1446, 0, 0.6732], ["C", "2a", 0, 0, 0]], "relaxed_in": "r²SCAN", "starting_structure": "a calculated one from the Alexandria database"}, "ground_state": {"method": "r²SCAN", "program": "dft", "energy_above_hull_meV_per_atom": 0}, "notes_on_the_results": {"notes": ["By their coarse meshes of k-points, the list's energies can be several meV off.", "Spins are opposed in all of the Cr–Cr pairs at 2.74 Å and in none at 3.81 Å.", "This is the lowest state found from 25 collinear starts. The list's distances and energies, per Cr, are from rougher runs with fewer k-points, on one structure close to the final one. With the two compared states relaxed and with the full k-points, this state lies 168 meV per Cr below parallel spins. The list leaves out further states, from −31 up."]}}